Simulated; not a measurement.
{"formula": "HfPt8Cu2", "space_group": "C2/m", "property": "orbital make-up of the electronic states", "method": {"name": "r²SCAN, with Löwdin's projections of the states", "program": "our DFT code", "known_error": "In our tests on 61 crystals, our DFT code and VASP agreed within 0.05 eV on a centre and 1 point on a share nine times in ten, but another choice of orbitals often changes a share by 10 to 60% of itself, and typically moves a centre by 0.1 eV, or by 0.3 for an early metal's d and 0.7 for a metal's p."}, "notes": ["Our DFT code projects the states on free atoms' orbitals, made orthogonal by Löwdin's method, and our own script averages over energy, so counts and shares are approximate.", "A shell's centre is the mean energy of the middle 80% of its filled states, over all its element's atoms, and its marks are the means around their 10% and 90% points. Its count includes its share of the bonds, so a formally empty shell has one too.", "Energies are from the Fermi level, and states are counted down to −12 eV, or −17 for Hf 5d. A shell may have gaps between its marks, so its centre is a mean and needn't be a level. Weight in a distant band can pull a mark far out, and the centre too.", "Densities of states are of both spins, and are converged to about 5%, except beside narrow peaks and in dips. Those at the Fermi level are averaged over about 0.1 eV, so beside a steep edge they take in its tail.", "The rest of the states lies in shells that aren't named, such as most elements' outer s, or in no orbital, as between the atoms. Most metals' empty p shells aren't projected on, so their neighbours' counts and shares take in part of that weight.", "These states are calculated without spin–orbit coupling, which would split Hf 5d and Pt 5d."], "values": {"filled_shells": {"Hf 5d": {"electrons_per_atom": 2.9, "centre_eV": -3.94, "lower_mark_eV": -6.4, "upper_mark_eV": -1.2}, "Pt 5d": {"electrons_per_atom": 9.0, "centre_eV": -3.42, "lower_mark_eV": -5.9, "upper_mark_eV": -0.9}, "Cu 3d": {"electrons_per_atom": 9.7, "centre_eV": -2.4, "lower_mark_eV": -4.1, "upper_mark_eV": -1.1}}, "states_at_the_fermi_level_per_eV_per_atom": 0.73, "mean_states_per_eV_per_atom_in_ranges_from_the_fermi_level": {"−1.5 to 0 eV": 1.14, "−0.3 to 0 eV": 0.71, "0 to 0.3 eV": 0.65, "0 to 1.5 eV": 0.44}, "shares_at_the_fermi_level_percent": {"Pt 5d": 82, "Cu 3d": 5, "Hf 5d": 3, "the rest": 11}, "states_at_the_fermi_level_per_eV_per_atom_of_its_element": {"Hf 5d": 0.25, "Pt 5d": 0.82, "Cu 3d": 0.18}}, "structure": {"cell": {"a": 14.079, "b": 3.942, "c": 6.232, "beta": 106.59}, "sites": [["Hf", "2a", 0, 0, 0], ["Pt", "4i", 0.0972, 0, 0.4543], ["Pt", "4i", 0.1834, 0, 0.9193], ["Pt", "4i", 0.3612, 0, 0.8098], ["Pt", "4i", 0.4521, 0, 0.2765], ["Cu", "4i", 0.274, 0, 0.3652]], "relaxed_in": "r²SCAN", "starting_structure": "a calculated one from the Alexandria database"}, "ground_state": {"method": "r²SCAN", "program": "our DFT code", "energy_above_hull_meV_per_atom": 59, "magnetic_order": "none"}, "notes_on_the_results": {"notes": ["Within 1.5 eV of the Fermi level the density of states, per eV and atom and averaged over about 0.1 eV, is highest (1.54) at the lower end of that range. Within 1.5 eV of the Fermi level it is lowest (0.32) at +1.20 eV."]}, "run_times": {"this_property": ["Our DFT code, r²SCAN single point with density of states (11 atoms, 486 k-points, 3,179-point k-mesh for the density of states): 51 s on 16 vCPUs (AMD EPYC)."]}}